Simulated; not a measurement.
{"formula": "Cs2PdI2Cl4", "space_group": "I4/mmm", "property": "phonon spectrum", "method": {"name": "harmonic phonons by finite displacements in r²SCAN+rVV10", "program": "The DFT code for the forces and phonopy 4.13 for the dynamical matrices, with our own scripts for the force constants, their interpolation and the sums", "known_error": "In our tests of r²SCAN on insulators without moments, the highest optical frequency at Γ, without any longitudinal shift, was typically 1.3% from the measured one (91 crystals) and the entropy at 298 K 1.2% (62), with nine in ten within about 6 and 4%, but one soft polar mode was 30% too low. Those tests had phonopy's usual interpolation, and not this one, which hasn't been tested against measurement. It's least sure for the softest sound waves, which it can make too stiff or too soft, and so for the displacements, above all in layers, chains or molecules."}, "notes": ["The force constants are from frozen waves at 4 distinct wavevectors, on a superlattice that is at least 14 Å across.", "The LO–TO splitting is from Born charges and ε∞ found by perturbation theory with r²SCAN.", "The optical frequencies at Γ are without the shift of the longitudinal modes.", "The sums over the modes are given whether or not the crystal survives to each temperature, and leave out anharmonicity and thermal expansion.", "An instability between the calculated wavevectors could be missed, as could a weak one to a uniform strain.", "The Debye temperature is that of a Debye spectrum with the same mean frequency, and can lie far from the usual one, which rests on the sound waves.", "Wavevectors q are in the reciprocal axes of the conventional cell.", "The values leave out spin–orbit coupling.", "The remaining notes are on the crystal's structure and ground state.", "With spin–orbit coupling a gap in r²SCAN+rVV10 is usually too narrow, so it needn't be nearer the real one than the gap without."], "caution": "The crystal's structure or ground state is in some doubt; see the notes after the results.", "values": {"has_imaginary_modes": false, "highest_frequency_cm-1": 346, "optical_frequencies_at_gamma_cm-1": [39, 39, 46, 55, 55, 57, 64, 64, 71, 74, 74, 76, 93, 93, 115, 145, 156, 172, 178, 178, 285, 309, 336, 336], "highest_longitudinal_frequency_at_gamma_cm-1": 346, "frequencies_at_zone_boundary_cm-1": {"q = (1/2, 1/2, 0)": [29, 29, 37, 39, 41, 43, 46, 56, 63, 63, 64, 68, 72, 78, 81, 91, 93, 115, 147, 154, 172, 178, 179, 285, 309, 335, 337], "q = (0, 0, 1)": [34, 39, 39, 41, 41, 45, 52, 52, 62, 66, 66, 66, 72, 72, 79, 89, 89, 114, 150, 155, 177, 178, 178, 285, 308, 336, 336], "q = (1/2, 0, 1/2)": [37, 39, 41, 42, 52, 53, 53, 56, 59, 62, 67, 68, 68, 80, 88, 90, 93, 115, 134, 169, 174, 178, 178, 285, 308, 336, 340]}, "dispersion_cm-1": {"(ζ, 0, 0)": {"ζ = 0": [0, 0, 0, 39, 39, 45, 55, 57, 64, 64, 64, 71, 74, 76, 81, 93, 93, 115, 145, 156, 172, 177, 178, 285, 309, 336, 346], "ζ = 1/2*": [27, 36, 40, 41, 46, 49, 54, 56, 59, 60, 65, 66, 72, 72, 80, 89, 91, 115, 148, 154, 174, 178, 179, 284, 310, 335, 342], "ζ = 1": [34, 39, 39, 41, 41, 45, 52, 52, 62, 66, 66, 66, 72, 72, 79, 89, 89, 114, 150, 155, 177, 178, 178, 285, 308, 336, 336]}, "(ζ, ζ, 0)": {"ζ = 0": [0, 0, 0, 39, 39, 45, 55, 57, 64, 64, 64, 71, 74, 76, 81, 93, 93, 115, 145, 156, 172, 177, 178, 285, 309, 336, 346], "ζ = 1/4*": [16, 20, 39, 43, 43, 45, 49, 57, 57, 61, 63, 72, 75, 76, 80, 90, 93, 115, 146, 154, 172, 178, 178, 285, 309, 336, 342], "ζ = 1/2": [29, 29, 37, 39, 41, 43, 46, 56, 63, 63, 64, 68, 72, 78, 81, 91, 93, 115, 147, 154, 172, 178, 179, 285, 309, 335, 337]}, "(0, 0, ζ)": {"ζ = 0": [0, 0, 0, 39, 39, 47, 55, 55, 57, 64, 64, 74, 74, 76, 93, 93, 111, 115, 145, 156, 172, 177, 177, 285, 309, 336, 336], "ζ = 1/2*": [27, 27, 42, 42, 51, 53, 53, 53, 63, 63, 64, 72, 72, 78, 91, 92, 92, 114, 135, 169, 174, 178, 178, 286, 307, 337, 337], "ζ = 1": [34, 39, 39, 41, 41, 45, 52, 52, 62, 66, 66, 66, 72, 72, 79, 89, 89, 114, 150, 155, 177, 178, 178, 285, 308, 336, 336]}}, "density_of_states": {"bin_width_cm-1": 20, "percent_of_modes": [1, 8, 24, 19, 12, 4, 2, 3, 14, 0, 0, 0, 0, 0, 4, 4, 7, 1]}, "mean_frequency_cm-1": 120, "mean_frequency_by_element_cm-1": {"Cs": 50, "Pd": 160, "I": 72, "Cl": 169}, "debye_temperature_of_the_mean_frequency_K": 230, "widest_gap_cm-1": 105, "branch_groups": [{"branches": 18, "range_cm-1": [0, 115], "kinetic_energy_percent": {"Cs": 33, "Cl": 31, "I": 28}}, {"branches": 5, "range_cm-1": [134, 179], "kinetic_energy_percent": {"Cl": 66, "I": 20, "Pd": 14}}, {"branches": 1, "range_cm-1": [284, 286], "kinetic_energy_percent": {"Cl": 100}}, {"branches": 1, "range_cm-1": [306, 310], "kinetic_energy_percent": {"Cl": 100}}, {"branches": 2, "range_cm-1": [335, 346], "kinetic_energy_percent": {"Cl": 60, "Pd": 40}}], "zero_point_energy_meV_per_atom": 22.3, "vibrational_free_energy_meV_per_atom": {"50 K": 20, "100 K": 12, "200 K": -19, "298 K": -61, "600 K": -234, "1000 K": -523}, "vibrational_entropy_J_per_K_mol_atoms": {"50 K": 10.3, "100 K": 21.7, "200 K": 36.4, "298 K": 45.8, "600 K": 62.8, "1000 K": 75.5}, "isochoric_heat_capacity_J_per_K_mol_atoms": {"50 K": 13.6, "100 K": 19.2, "200 K": 22.9, "298 K": 23.9, "600 K": 24.7, "1000 K": 24.8}, "isochoric_specific_heat_at_298_K_J_per_g_K": 0.28, "mean_on_site_force_constant_N_per_m": {"Cs": 21, "Pd": 243, "I": 49, "Cl": 79}, "rms_displacement_along_one_axis_at_298_K_Å": {"Cs": 0.167, "Pd": 0.118, "I": 0.146, "Cl": 0.154}, "rms_displacement_along_one_axis_at_0_K_Å": {"Cs": 0.052, "Pd": 0.042, "I": 0.048, "Cl": 0.064}, "rms_displacement_by_axis_at_298_K_Å": {"Cs": {"c": 0.158, "perpendicular to c": 0.172}, "Pd": {"c": 0.113, "perpendicular to c": 0.121}, "I": {"c": 0.126, "perpendicular to c": 0.155}, "Cl": {"c": 0.172, "perpendicular to c": 0.144}}}, "structure": {"cell": {"a": 8.082, "c": 8.817}, "sites": [["Cs", "4d", 0, 0.5, 0.25], ["Pd", "2a", 0, 0, 0], ["I", "4e", 0, 0, 0.3391], ["Cl", "8h", 0.2026, 0.2026, 0]], "relaxed_in": "r²SCAN+rVV10", "starting_structure": "a measured one from the Crystallography Open Database"}, "ground_state": {"method": "r²SCAN+rVV10", "program": "dft", "energy_above_hull_meV_per_atom": 0, "magnetic_order": "none"}, "notes_on_the_results": {"notes": ["For the interpolation, each force constant, apart from the dipoles' part, which is summed by Ewald's method, is shared among its pair's periodic images, with weights that fall as the seventh power of their distance, and the shares are then adjusted to meet Born and Huang's conditions of rotational invariance and zero stress. That leaves the modes at the superlattice's own wavevectors as they were calculated.", "The zone's boundary is listed only where a wave doubles the cell. The softest mode there has 52% of its kinetic energy on I, 23% on Cl and 20% on Pd, and moves the atoms mostly perpendicular to c.", "The dispersion's lines are in the reciprocal axes of the conventional cell, and run from Γ up to the wave that doubles the primitive cell. A point with * is interpolated, which is least sure for the lowest branches, and can make a real mode imaginary, or an imaginary one real. At ζ = 0 the longitudinal modes have their shift for that direction.", "The remaining notes are on the crystal's structure and ground state.", "In our tests on compounds of Rh, Ir, Pd, Pt or Au with oxygen or a halogen, so narrow a gap in r²SCAN+rVV10 was typically 45 to 65% narrower than HSE06's, which may itself be too wide."]}, "run_times": {"this_property": ["r²SCAN+rVV10 single point (9 atoms, 6×6×6 k-mesh): 24 s on 4 vCPUs (AMD EPYC).", "r²SCAN+rVV10 single point, 25 runs: from 17 s (9 atoms, 6×6×6 k-mesh) to 45 s (18 atoms, 108 k-points) on 16 vCPUs (AMD EPYC), summing to 13 min.", "r²SCAN DFPT permittivity and Born charges with their ground state (9 atoms, 5×5×5 k-mesh, 11×11×11 k-mesh for the density and further k-points of its own for the field's response): 5.2 min on 16 vCPUs (Intel Xeon).", "phonopy, phonon spectrum and thermal properties from given force constants (9 atoms): 2 s on 4 vCPUs (Intel Xeon).", "phonopy, phonon spectrum and thermal properties from given force constants (9 atoms): 6 s on 1 vCPU (Intel Xeon).", "phonopy, phonon density of states from given force constants (9 atoms): 1 s on 1 vCPU (Intel Xeon).", "phonopy, phonon dispersion from given force constants (9 atoms): 1 s on 1 vCPU (Intel Xeon).", "Together these used 4.8 vCPU-hours."]}}